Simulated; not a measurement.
{"formula": "Zn2MnWN4", "space_group": "I-42m", "property": "refractive index and optical absorption", "method": {"name": "r²SCAN by independent particles, moved to HSE06's gap, without excitons, local fields, phonons or spin–orbit coupling", "program": "dft", "known_error": "We have no test on magnets, and in our tests on 54 other crystals with direct gaps over 1.2 eV, it missed the refractive index measured below the gap by 3% on average."}, "notes": ["In a magnet one shift for all transitions is crude, and those within an ion's own shell, which colour many such crystals, are missing. Its magnetic order, with its orbitals, has less symmetry than the given structure, and so adds to any difference between polarisations. Domains, or warmth, would average that part out. If p, d or f levels of W form a band edge, spin–orbit coupling mixes them, which can brighten a weak or forbidden transition, though not one that parity forbids, and can shrink the spread between polarisations.", "The onsets share the error of HSE06's gap. In our tests on 44 magnetic insulators of 3d metals, HSE06 missed the measured gap, mostly an edge of absorption, by 0.7 eV on average, and was usually too wide.", "The remaining notes are on the crystal's structure and ground state.", "r²SCAN can choose the wrong magnetic order, or give one to a crystal that really has none."], "caution": "Some of these results are doubtful; see the notes after them.", "structure": {"cell": {"a": 4.674, "c": 9.058}, "sites": [["Zn", "4d", 0, 0.5, 0.25], ["Mn", "2a", 0, 0, 0], ["W", "2b", 0, 0, 0.5], ["N", "8i", 0.2313, 0.2313, 0.3803]], "relaxed_in": "r²SCAN", "starting_structure": "a calculated one from the Alexandria database"}, "values": {"refractive_index_at_long_wavelengths": 2.57, "electronic_permittivity": 6.63, "refractive_index_at_589_nm": 2.74, "refractive_index_at_589_nm_by_polarisation": {"across c": 2.77, "along c": 2.66}, "birefringence_at_long_wavelengths": 0.088, "birefringence_at_589_nm": 0.113, "abbe_number": null, "onset_of_direct_absorption_at_1_per_μm_eV": 2.86, "onset_above_band_gap_eV": 0.52, "onset_of_direct_absorption_at_10_per_μm_eV": 3.11, "direct_absorption_at_589_nm_per_μm": 0, "efficiency_of_an_ideal_solar_cell_0.5_μm_thick_by_direct_absorption_percent": 5.0}, "ground_state": {"method": "r²SCAN", "program": "dft", "energy_above_hull_meV_per_atom": 13, "magnetic_order": "antiferromagnetic"}, "notes_on_the_results": {"notes": ["Every transition is moved up by 1.17 eV, which makes the least direct gap 2.81 eV, as in HSE06. The band gap in HSE06 is 2.33 eV, and without phonons nothing is absorbed between the two.", "The transition across r²SCAN's least direct gap is forbidden or nearly so: its Kane energy 2|p|²/m is under 0.01 eV. No transition at that point up to 3.0 eV higher has a mean Kane energy of 1 eV.", "Some polarisation reaches 1 per μm at 2.84 eV, and at 2.96 eV all of them do, a spread of 0.12 eV. By axis, it is first reached at 2.95 eV across c and 2.84 eV along c.", "Up to 10 eV, the mean ε₂, smoothed by 0.1 eV, has peaks of 2.1 at 3.3 eV, 7.2 at 4.1 eV, 8.2 at 5.6 eV and 8.2 at 7.0 eV.", "The mean index rises by 0.1596 from 656 to 486 nm, for an Abbe number of 10.9, which doesn't count, since with phonons the crystal would absorb some of that light across its indirect gap.", "Sunlight (AM1.5G) offers 8.5 mA/cm² above the band gap of 2.33 eV, of which a film 500 nm thick on a mirror, with no reflection at its front, absorbs 2.7 by direct transitions. With only the radiative loss of a perfect absorber with that gap, a film's efficiency would be 5.0%. With so indirect a gap a real film also absorbs with a phonon's help, as silicon does, and could be far more efficient.", "The order of its spins splits polarisations that the given structure makes alike, so the spread of the onsets is unsure, and the birefringence may owe something to that order.", "The remaining notes are on the crystal's structure and ground state.", "Without a U, the gap in r²SCAN of a compound with moments on an open d shell can be several times too narrow."]}, "run_times": {"this_property": ["HSE06 single point with band energies (16 atoms, 48 k-points, bands at 6 k-points, spin-polarised): 78 s on 16 vCPUs (AMD EPYC).", "r²SCAN single point with independent-particle optics, 2 runs (16 atoms, 192 k-points, spin-polarised): 44 s (1 k-point for the optics, 43 empty bands) and 5.6 min (65 empty bands, k·p interpolation between the k-points) on 16 vCPUs (AMD EPYC).", "Together these used 2.0 vCPU-hours."]}}